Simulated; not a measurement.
{"formula": "AgCuCo2F8", "space_group": "Cmmm", "property": "relaxed structure and formation energy", "method": {"name": "r²SCAN+U (U = 2.3 eV on Co)", "program": "dft", "known_error": "On oxides and halides with a U in our tests, it missed measured formation enthalpies by 0.03 eV per atom and volumes by 1% on average. Its competing phases and elements may have used one too. Put on one zero, their energies agreed within 0.13 meV per atom in nine of ten, but about one magnetic run in fifty ended in another state."}, "notes": ["A learned potential took the relaxation's first steps, and DFT finished it. No distortion of lower symmetry was looked for, except any that an order of spins or orbitals brings, so the crystal may be unstable against one.", "The hull is built from a list of measured and predicted phases of these elements, in the same method. Most of those were relaxed by a learned potential and then loosely by DFT, which in a few left the potential's cell as it was.", "The energies of the metals with a U, and of O₂, F₂ and Cl₂, each have a shift that is fitted to measured formation enthalpies.", "In our tests on fluorides of Cr and Co, the method favoured the metal's higher valence by about 0.2 eV per metal atom, which bears on the energy above the hull.", "The states at the Fermi level are averaged over about 0.1 eV.", "A label such as F1 counts that element's sites, in the structure's order.", "The formation energy is relative to fcc Ag, fcc Cu, Co's fitted energy and F₂'s fitted energy.", "Our list of phases has no other structure of this formula, so none was compared.", "r²SCAN+U can choose the wrong magnetic order, or give one to a crystal that really has none."], "caution": "Some of these results are doubtful; see the notes after them.", "values": {"formation_energy_eV_per_atom": -1.951, "energy_above_hull_meV_per_atom": 33, "band_gap_eV": 0.0, "states_at_fermi_level_per_eV_per_atom": 0.32, "unenhanced_sommerfeld_coefficient_mJ_per_K2_per_mol_of_atoms": 0.76, "density_g_per_cm3": 4.97, "volume_Å3_per_atom": 12.28, "magnetic_order": "ferrimagnetic", "kind_of_order_is_decided_in_this_method": true, "net_moment_μB_per_formula_unit": 4.0, "dimensions_of_bonding": 3, "is_polar": false, "nearest_neighbours_Å": {"Cu–F": 1.93, "Co–F": 2.01, "Ag–F": 2.17}, "neighbours": {"Ag": "6 F (2 at 2.17 and 4 at 2.30 Å) [AgF₆ octahedron, angles 71 to 109°]", "Cu": "6 F (4 at 1.93 and 2 at 2.08 Å) [CuF₆ octahedron]", "Co": "6 F (2 at 2.01, 2 at 2.05 and 2 at 2.09 Å) [CoF₆ octahedron, angles 71 to 105°]", "F1": "2 Co at 2.09 Å and 1 Ag at 2.17 Å", "F2": "2 Co at 2.05 Å and 1 Cu at 2.08 Å", "F3": "1 Cu at 1.93 Å, 1 Co at 2.01 Å (Cu–F–Co 139°) and 1 Ag at 2.30 Å"}, "shortest_distances_of_other_pairs_Å": {"Co–Co": 3.14, "Ag–Cu": 3.27, "Cu–Co": 3.68, "Ag–Co": 3.74}, "lowest_mixture_of_other_formulas": [{"formula": "CoF2", "space_group": "P4_2/mnm", "share_of_atoms": 0.5, "formation_energy_eV_per_atom": -2.363, "structure_is_from": "the Materials Project"}, {"formula": "Ag3CuF8", "space_group": "R-3m", "share_of_atoms": 0.333, "formation_energy_eV_per_atom": -1.481, "structure_is_by_analogy": true}, {"formula": "CuF2", "space_group": "P2_1/c", "share_of_atoms": 0.167, "formation_energy_eV_per_atom": -1.847, "structure_is_from": "the Materials Project"}], "energy_above_that_mixture_meV_per_atom": 33}, "structure": {"cell": {"a": 6.662, "b": 6.774, "c": 6.531}, "sites": [["Ag", "2a", 0, 0, 0], ["Cu", "2d", 0, 0, 0.5], ["Co", "4l", 0, 0.5, 0.2595], ["F", "4i", 0, 0.3204, 0], ["F", "4j", 0, 0.3066, 0.5], ["F", "8o", 0.2002, 0, 0.2867]], "relaxed_in": "r²SCAN+U (U = 2.3 eV on Co)", "before_relaxation": {"source": "a calculated one from the Alexandria database", "space_group": "Cmmm", "cell": {"a": 6.709, "b": 6.895, "c": 6.632}, "sites": [["Ag", "2a", 0, 0, 0], ["Cu", "2d", 0, 0, 0.5], ["Co", "4l", 0, 0.5, 0.2599], ["F", "4i", 0, 0.3236, 0], ["F", "4j", 0, 0.3076, 0.5], ["F", "8o", 0.204, 0, 0.2781]]}}, "notes_on_the_results": {"notes": ["Through its 6 F, Ag shares edges with 2 Cu, and corners with 8 Co. Through its 6 F, Cu shares edges with 2 Ag, and corners with 8 Co. Through its 6 F, Co shares edges with 2 Co, and corners with 4 Ag and 4 Cu.", "Occupations of the d shells' natural orbitals, out of 1 for each spin, with U = 2.3 eV on Co: Co, majority 1.00 × 3, 0.99, 0.98 and minority 1.00 × 2, 0.09, 0.08, 0.03.", "The electrons with a U may settle in several states, and this is the lowest that a search found in this cell.", "Its Fermi level lies about 0.3 eV below a gap of about 0.3 eV, with 1 hole between them for every 12 atoms.", "The crystal comes out as a metal with its U, which suits insulators: a U favours moments, and an order of charges or orbitals that would open a gap can be missed."]}, "run_times": {"relaxation_and_ground_state": ["The learned potential PET-OMat, first guess at the structure, which DFT may not use (12 atoms): 8 s on 4 vCPUs (Intel Xeon).", "r²SCAN+U single point, 14 runs (12 atoms): from 10 s (32 k-points, spin-polarised, light settings) to 41 s (192 k-points, spin-polarised, light settings) on 4 vCPUs (AMD EPYC), summing to 4.3 min.", "r²SCAN+U single point, 13 runs (spin-polarised): from 9 s (24 atoms, 96 k-points, light settings) to 62 s (24 atoms, 128 k-points, light settings) on 16 vCPUs, summing to 5.6 min.", "r²SCAN+U search for the lowest filling of the orbitals, 2 runs (12 atoms, 3×3×3 k-mesh, spin-polarised, light settings): 12 to 93 s each on 4 vCPUs (AMD EPYC).", "r²SCAN+U relaxation, 4 runs (12 atoms): from 7 s (144 k-points, 2 steps) to 23 s (256 k-points, spin-polarised, 6 steps) on 16 vCPUs (AMD EPYC), summing to 66 s.", "r²SCAN+U single point with band energies, 2 runs (12 atoms, 640 k-points, spin-polarised): 14 s (bands at 8 k-points) and 30 s (bands at 244 k-points) on 16 vCPUs (AMD EPYC).", "Together these used 2.4 vCPU-hours."]}}